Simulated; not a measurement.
{"formula": "NbCuZn", "space_group": "P2_1/m", "property": "Bader charges", "method": {"name": "r²SCAN, with Bader's analysis of the density", "program": "our DFT code", "known_error": "In our tests on over 100 crystals, our DFT code's and VASP's mean charges of an element differed by 0.01 e in the median, and by about 0.3 e at most, in perchlorates, where our DFT code's match a calculation with all the electrons."}, "notes": ["A Bader charge is not an oxidation state: in a salt it's usually smaller, and in an alloy it also counts how the atoms share the space.", "Our own script averages the atoms' charges, and gives any maximum of the density on a bond between two like atoms of a non-metal or metalloid to those atoms.", "Electrons between the atoms, as in an electride, count as an atom's unless the density has a maximum there."], "values": {"mean_charges_e": {"Nb": 0.44, "Cu": -0.21, "Zn": -0.23}, "mean_basin_volumes_Å3": {"Nb": 16.3, "Cu": 13.3, "Zn": 13.8}}, "structure": {"cell": {"a": 2.707, "b": 4.34, "c": 7.424, "beta": 95}, "sites": [["Nb", "2e", 0.1834, 0.25, 0.109], ["Cu", "2e", 0.7434, 0.25, 0.4459], ["Zn", "2e", 0.3123, 0.25, 0.7372]], "relaxed_in": "r²SCAN", "starting_structure": "a calculated one from the Alexandria database"}, "ground_state": {"method": "r²SCAN", "program": "our DFT code", "energy_above_hull_meV_per_atom": 108, "magnetic_order": "none"}, "run_times": {"this_property": ["Our DFT code, r²SCAN single point with Bader charges (6 atoms, 1,040 k-points): 73 s on 4 vCPUs (Intel Xeon)."]}}